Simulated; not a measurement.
{"formula": "Tl2TcCl6", "space_group": "P-3m1", "property": "magnetic ground state among collinear orders", "method": {"name": "r²SCAN+rVV10", "program": "dft", "known_error": "On insulators without a U in our tests, it told rightly whether a magnet has a net moment or is an antiferromagnet in 124 of 135, missed measured ordered moments by 0.4 μB on average, and gave an order to 9 of 22 that really have none. Its competing phases and elements may have used any of our builds. Put on one zero, their energies agreed within 0.13 meV per atom in nine of ten, but about one magnetic run in fifty ended in another state."}, "notes": ["The moments are spins alone, and a site's is that within a sphere whose radius is about 0.4 of its atom's shortest bond. That holds only a third to three quarters of a 4d or 5d ion's spin.", "The values with spin–orbit coupling rest on a further run, with no atom moved and the spins started along c. All the others leave it out.", "Without a U, the gap in r²SCAN+rVV10 of a compound with moments on an open d shell can be several times too narrow."], "caution": "Some of these results are doubtful; see the notes after them.", "values": {"magnetic_order": "antiferromagnetic", "kind_of_order_is_decided_in_this_method": true, "net_moment_μB_per_formula_unit": 0.0, "site_moments_μB": {"Tc": [2.01, -2.01], "Cl": [0.05, -0.05]}, "with_spin_orbit": {"sizes_of_spin_moments_μB": {"Tc": 2.01}}, "without_it_on_the_same_k_points": {"sizes_of_spin_moments_μB": {"Tc": 2.01}}, "list_of_orders": [{"order": "the ground state's order (spins opposed in all of the Tc–Tc pairs at 5.69 Å and 2/3 at 6.83 Å)", "energy_meV_per_magnetic_atom": -16.2}, {"order": "spins opposed in none of the Tc–Tc pairs at 5.69 Å and 2/3 at 6.83 Å", "energy_meV_per_magnetic_atom": -8.8}, {"order": "spins opposed in all of the Tc–Tc pairs at 5.69 Å and none at 6.83 Å", "energy_meV_per_magnetic_atom": -7.3}, {"order": "parallel spins", "energy_meV_per_magnetic_atom": 0}]}, "structure": {"cell": {"a": 6.828, "c": 5.689}, "sites": [["Tl", "2d", "1/3", "2/3", 0.2282], ["Tc", "1a", 0, 0, 0], ["Cl", "6i", 0.1643, 0.8357, 0.7658]], "relaxed_in": "r²SCAN+rVV10", "starting_structure": "a calculated one from the Open Quantum Materials Database"}, "ground_state": {"method": "r²SCAN+rVV10", "program": "dft", "energy_above_hull_meV_per_atom": 23}, "notes_on_the_results": {"notes": ["By their coarse meshes of k-points, the list's energies can be several meV off.", "The crystal's relaxation began in space group C2/m with 9 atoms in the primitive cell, and ended within 0.03 Å of the higher symmetry of space group P-3m1.", "The crystal's strongest bonds, judged by their lengths, formed layers before its relaxation, and now form a three-dimensional network.", "The crystal lies 23 meV per atom above another structure of this formula, one from Alexandria in space group Fm-3m.", "Spins are opposed in all of the Tc–Tc pairs at 5.69 Å and in 2/3 at 6.83 Å. The spins form alternating (011) layers, 4.1 Å apart.", "This is the lowest state found from nine collinear starts. The list's distances and energies, per Tc, are from rougher runs with fewer k-points, on the structure relaxed from parallel spins. With the two compared states relaxed and with the full k-points, this state lies 16.2 meV per Tc below parallel spins. The list leaves out the state without moments, which lies at +1414.", "By our own fit to the orders' energies, the couplings compete. So a non-collinear order, which this search leaves out, may be lower."]}}